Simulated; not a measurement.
{"formula": "CdTe", "space_group": "F-43m", "property": "point defect", "of": {"defect": "Co on Cd's site"}, "method": {"name": "HSE06 supercell at one k-point, with the atoms relaxed from where r²SCAN+rVV10 left them after a search in PBEsol, and corrected for its size, with r²SCAN+rVV10's changes of energy in a larger supercell of 128 atoms", "program": "VASP 6.6.1, with our DFT code for the band gap and the permittivities, and pydefect 0.10.1 for the correction", "known_error": "Twelve levels of V to Ni in five semiconductors, none an oxide or halide, lay 0.2 eV too near the valence band on average and up to 0.75; those tests had no larger supercell and no relaxation in the hybrid. This method failed a later check on 3d metals on a host atom's site, though it would have passed without the cases in Ge. It missed 10 of 29 measured levels, and we allowed at most a fifth. With each missed one put at a band edge, it was off by 22% of the gap on average, and a guess of mid-gap by 22%. That leaves out 16 more, which it hadn't settled or hadn't been run for. Of the 14 in hosts other than Ge it missed 1, and was off by 9%, against that guess's 22%."}, "notes": ["Charges from +3 to −3 were calculated, in a supercell of 54 atoms whose images lie 13.8 Å apart. There, at one mean-value k-point, away from Γ, VASP relaxed 37 defect structures with PBEsol, and then, with r²SCAN+rVV10, the best at each charge that the defect held. A relaxation stops, often at its first step in the second functional, once it is predicted to gain under 4 meV more in the first or 8 meV in the second, and that gain is counted. One that runs out of steps may have up to 50 meV left. The size correction (after Kumagai and Oba) uses a static permittivity of 10.5.", "Where Co has a partly filled d or f shell, its levels are less sure, since its starting structures and spins come from semilocal functionals, and a hybrid too can misplace such a shell.", "Only the nearest neighbours are listed, so longer bonds may be left out.", "The remaining notes are on the crystal's structure and ground state.", "Without spin–orbit coupling, a narrow gap in r²SCAN+rVV10 of a compound of Sb, Te, Hg or Tl can be too wide as well as too narrow.", "With spin–orbit coupling a gap in r²SCAN+rVV10 is usually too narrow, so it needn't be nearer the real one than the gap without."], "values": {"host_band_gap_eV": 1.57, "stable_charges": [0], "further_charges_may_be_stable": true, "transition_levels": []}, "structure": {"cell": {"a": 6.52}, "sites": [["Cd", "4a", 0, 0, 0], ["Te", "4c", 0.25, 0.25, 0.25]], "relaxed_in": "r²SCAN+rVV10", "starting_structure": "a measured one from the Crystallography Open Database"}, "ground_state": {"method": "r²SCAN+rVV10", "program": "our DFT code", "energy_above_hull_meV_per_atom": 0, "magnetic_order": "none"}, "notes_on_the_results": {"notes": ["VASP then relaxed the perfect cell and six of the defect's structures in HSE06, on the same lattice but without dispersion forces. The perfect cell's atoms hardly moved. The valence-band top is the perfect cell's highest level, moved by r²SCAN's step from its k-point to the true top, and the gap of 1.6 eV is HSE06's by our DFT code. These values leave out spin–orbit coupling, which narrows the ground state's gap by 0.26 eV.", "With r²SCAN+rVV10, VASP also relaxed the states that are stable or nearly so in a larger supercell, of 128 atoms whose images lie 18.4 Å apart, and corrected them likewise. That changed their energies by −0.03 eV at 0 and +0.01 eV at −1. HSE06 wasn't run in that cell, and its energies at those charges are given the same changes.", "The defect is neutral at every Fermi level, with no level found in the gap. No positive state was found to be stable in the gap. No negative state was found to be stable in the gap (though the crossing (0/−1) lies only 0.11 eV inside the conduction band).", "Counting from the valence-band top, the study from r²SCAN+rVV10's energies, in the same gap, has (0/−1) at 1.43 eV.", "At a charge of 0, with three unpaired electrons and 94% of the atoms' spin on one Co, it has 4 Te at 2.67 Å, where Cd had 4 Te at 2.82 Å.", "In HSE06 some of the charge is in a band at a charge of −2, so that state is left out.", "At a charge of −3 the run of a structure that isn't among the stable ones in r²SCAN didn't finish soundly, and is left out.", "The defect's own relaxation in HSE06 gained 0.04 eV at +3, 0.03 eV at 0 and 0.02 eV at −1.", "The functionals r²SCAN+rVV10, HSE06 and DD-RSH-CAM disagree on whether this defect can turn negative (an acceptor level): in r²SCAN+rVV10 it is stable at a charge of 0 and −1; in HSE06 and DD-RSH-CAM at 0. A level counts here however deep it is, and needn't dope the crystal. Further charges may be stable in HSE06. No level has a value in two of them. These results aren't independent: each hybrid starts from r²SCAN+rVV10's structures and spins and tries no other charge, and r²SCAN+rVV10 takes HSE06's band edges."]}, "run_times": {"this_property": ["Our DFT code, r²SCAN single point, 2 runs (2 atoms): 2 s (5×5×5 k-mesh) and 3 s (8×8×8 k-mesh) on 4 vCPUs (Intel Xeon 6975P-C).", "Our DFT code, r²SCAN single point with band energies, 3 runs (2 atoms): from 3 s (7×7×7 k-mesh, bands at 4 k-points) to 5 s (5×5×5 k-mesh, bands at 2 k-points) on 4 vCPUs, summing to 12 s.", "Our DFT code, HSE06 single point (2 atoms, 6×6×6 k-mesh): 4 s on 16 vCPUs (AMD EPYC).", "Our DFT code, r²SCAN DFPT Γ-point phonons, permittivity and Born charges with their ground state (2 atoms, 7×7×7 k-mesh, 10×10×10 k-mesh for the density and further k-points of its own for the field's response): 36 s on 4 vCPUs (AMD EPYC).", "pydefect, finite-size charge corrections, 47 runs: 2 to 3 s each on 4 vCPUs, summing to 1.7 min.", "Its runs, timed or not, include those on the perfect crystal, and the semilocal search for the defect's structures."]}}